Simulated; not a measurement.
{"formula": "YbCrO3", "space_group": "Pnma", "property": "band gap", "method": {"name": "HSE06, without phonons or spin–orbit coupling", "program": "dft", "known_error": "In our tests on 44 magnetic insulators of 3d metals, HSE06 missed the measured gap, mostly an edge of absorption, by 0.7 eV on average, and was usually too wide."}, "notes": ["HSE06's band edges were sought on its k-mesh, at points where the ground state's bands lie at or near their edges, and where its own levels pointed to a narrower gap. So a place that symmetry doesn't fix is usually taken from those bands, and is only rough.", "HSE06 can hold up moments and open a false gap in a compound that is really a metal, as many with one d electron or a mixed valence are.", "Excitations within a partly filled d shell can absorb light far below this gap.", "Spin–orbit coupling, which is left out, splits a partly filled f shell, and may change this gap markedly.", "Coordinates of k are in the reciprocal axes of the conventional cell.", "The remaining notes are on the crystal's structure and ground state.", "r²SCAN binds trivalent Yb too weakly, by about 0.6 eV for each Yb atom beyond its usual error, and divalent YbCl₂ by 0.4, in our tests against measurement. It also puts Yb's filled 4f levels too high, which narrows the gap of a compound of divalent Yb or closes it.", "r²SCAN+U can choose the wrong magnetic order, or give one to a crystal that really has none."], "caution": "The crystal's structure or ground state is in some doubt; see the notes after the results.", "values": {"band_gap_eV": 3.57, "gap_type": "indirect, but nearly direct", "valence_top_at": "zone-boundary point k = (0.5, 0, 0.5)", "conduction_bottom_at": "near k = (0, 0.33, 0.33)", "least_direct_gap_eV": 3.58, "least_direct_gap_at": "zone-boundary point k = (0.5, 0, 0.5)", "band_gap_with_spin_orbit_eV": null, "sizes_of_the_largest_moments_within_atomic_spheres_μB": {"Cr": 2.4, "Yb": 0.98}}, "measured": ["Measured: ordered moment 2.8 μB (for Cr, 4.2 K).", "Measured: ordered moment 2.8 μB (orthorhombic perovskite, for Cr, neutron diffraction)."], "structure": {"cell": {"a": 5.492, "b": 7.489, "c": 5.202}, "sites": [["Yb", "4c", 0.0705, 0.25, 0.4782], ["Cr", "4a", 0, 0, 0], ["O", "4c", 0.4609, 0.25, 0.6137], ["O", "8d", 0.1982, 0.5584, 0.6935]], "relaxed_in": "r²SCAN+U (U = 1 eV on Cr)", "starting_structure": "a calculated one from the Materials Project"}, "ground_state": {"method": "r²SCAN+U", "program": "dft", "energy_above_hull_meV_per_atom": 0, "band_gap_eV": 0.34, "band_gap_with_spin_orbit_eV": 0.36, "magnetic_order": "antiferromagnetic", "kind_of_order_is_decided_in_this_method": false}, "notes_on_the_results": {"notes": ["HSE06 with spin–orbit coupling isn't set up here for magnets. The change that the coupling makes in r²SCAN+U would leave a gap of 3.59 eV, but what it does to this partly filled shell there needn't hold in HSE06.", "The remaining notes are on the crystal's structure and ground state.", "The magnetic order is undecided, since the lowest states are too close to rank with confidence.", "In its magnetic order, a distortion shifts atoms by up to 0.05 Å, which is averaged out in the structure that is given."]}, "run_times": {"this_property": ["HSE06 single point with band energies (20 atoms, 36 k-points, bands at 9 k-points, spin-polarised): 30 min on 16 vCPUs (AMD EPYC)."]}}